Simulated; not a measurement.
{"formula": "Y2WO6", "space_group": "P2_12_12_1", "property": "point defect", "of": {"defect": "W vacancy"}, "method": {"name": "r²SCAN supercell at one k-point, searched from several starting structures in PBEsol, corrected for its size, and set against HSE06's band edges", "program": "VASP 6.6.1, with our DFT code for the band edges and the permittivity, and pydefect 0.10.1 for the correction"}, "notes": ["Charges from +4 to −6 were calculated, in a supercell of 72 atoms whose images lie 10.4 Å apart. There, at one mean-value k-point, away from Γ, VASP relaxed 112 defect structures with PBEsol, and then, with r²SCAN, the best at each charge that the defect held. A relaxation stops, often at its first step in the second functional, once it is predicted to gain under 4 meV more in the first or 8 meV in the second, and that gain is counted. One that runs out of steps may have up to 50 meV left. The size correction (after Kumagai and Oba) uses a static permittivity of 16.9 to 19.6 by axis.", "The band edges are HSE06's, by our DFT code, 5.0 eV apart. Aligned by the mean electrostatic potential, HSE06's valence-band top lies 0.74 eV below r²SCAN's, and its conduction-band bottom 0.44 eV above r²SCAN's, whose gap is 3.81 eV with the supercell's settings. These values leave out spin–orbit coupling, which narrows the ground state's gap by 0.08 eV. Unless it is said below, a deep level stays put while those edges move, so its depth changes by that edge's shift.", "Only the nearest neighbours are listed, so longer bonds may be left out.", "The remaining notes are on the crystal's structure and ground state.", "A real form can lie above another if it is made at high pressure or temperature. DFT can also misrank two forms, as r²SCAN puts rutile above anatase, and hcp Co above bcc.", "In a wide-gap oxide of Ti, V, Nb, Ta, Mo or W, the gap in r²SCAN is typically 0 to 15% below the measured edge of absorption, by our tests."], "caution": "Some of these results are doubtful; see the notes after them.", "values": {"stable_charges": null, "transition_levels": null}, "structure": {"cell": {"a": 5.22, "b": 9.049, "c": 9.905}, "sites": [["Y", "4a", 0.0196, 0.103, 0.4656], ["Y", "4a", 0.0369, 0.2195, 0.8719], ["W", "4a", 0.0392, 0.495, 0.3471], ["O", "4a", 0.0827, 0.8439, 0.0307], ["O", "4a", 0.1749, 0.9528, 0.2965], ["O", "4a", 0.1831, 0.6374, 0.8194], ["O", "4a", 0.1932, 0.6392, 0.2365], ["O", "4a", 0.2307, 0.1129, 0.0679], ["O", "4a", 0.2525, 0.4102, 0.9936]], "relaxed_in": "r²SCAN", "starting_structure": "a measured one from the Crystallography Open Database"}, "ground_state": {"method": "r²SCAN", "program": "our DFT code", "energy_above_hull_meV_per_atom": 16, "magnetic_order": "none"}, "notes_on_the_results": {"notes": ["The defect's levels aren't settled, since at a charge of +4 a run didn't finish or didn't settle.", "The study goes on without counting those runs of the defect, so none of the numbers below is settled. As the Fermi level rises through the gap, the defect's charge goes from +4 to +3, then +1, then −1, then −3, then −4, then −6. (+4/+3) lies 0.95 eV above the valence-band top and 4.04 eV below the conduction-band bottom. (+3/+1) lies 1.40 eV above the valence-band top and 3.58 eV below the conduction-band bottom. It takes more than one electron at once (negative U), and there the charge +2 lies 0.29 eV higher. (+1/−1) lies 1.96 eV above the valence-band top and 3.03 eV below the conduction-band bottom. It takes more than one electron at once (negative U), and there the charge 0 lies 0.85 eV higher. (−1/−3) lies 2.36 eV above the valence-band top and 2.63 eV below the conduction-band bottom. It takes more than one electron at once (negative U), and there the charge −2 lies 0.21 eV higher. (−3/−4) lies 2.83 eV above the valence-band top and 2.15 eV below the conduction-band bottom. (−4/−6) lies 3.29 eV above the valence-band top and 1.69 eV below the conduction-band bottom. It takes more than one electron at once (negative U), and there the charge −5 lies 0.58 eV higher.", "At a charge of −6, one Y atom nearby moves 1.0 Å towards the site, and then has 6 O at 2.15 to 2.48 Å, while 2 other Y atoms move 0.9 to 1.0 Å towards the site. At a charge of −4, one Y atom nearby moves 1.1 Å towards the site, and then has 6 O at 2.12 to 2.58 Å, while 2 other Y atoms move 0.6 to 0.7 Å towards the site, and two O have formed a bond of 1.50 Å. At a charge of −3, with one unpaired electron and 83% of the atoms' spin on two O, one Y atom nearby moves 1.1 Å towards the site, and then has 6 O at 2.14 to 2.57 Å, and two O have formed a bond of 1.36 Å. At a charge of −1, with one unpaired electron and 83% of the atoms' spin on two O, one O atom nearby moves 1.0 Å, and then has 1 O at 1.46 Å, while 3 other O atoms move 0.6 to 0.8 Å, and 4 atoms have between them formed 2 O–O bonds of 1.37 to 1.46 Å. At a charge of +1, with one unpaired electron and 94% of the atoms' spin on two O, one O atom nearby moves 1.6 Å, and then has 2 O at 1.44 Å, while one other O atom moves 0.9 Å, and 5 atoms have between them formed 3 O–O bonds of 1.34 to 1.45 Å.", "Formation energy, not settled: 6.27 eV with the Fermi level in mid-gap (1.36 eV at the valence-band top and −6.74 eV at the conduction-band bottom), under the conditions of growth that favour the defect most, with a chemical potential, counted from the element at 0 K, of −6.86 eV for W, in equilibrium with O₂ gas at 1000 K and 1 bar and solid Y₆WO₁₂ from the Materials Project. Under the conditions that favour it least, it costs 6.86 eV more. Where the energy is below zero, the defect would form until it had moved the Fermi level.", "At a charge of −2 the defect can capture a hole from the valence-band top, which frees 2.57 eV. Its luminescence isn't settled, since its levels aren't, so these numbers are only for information. The atoms then move, by 3.6 amu^½ Å in mass-weighted distance, and give 0.98 eV to phonons, so the emission peaks at 1.59 eV. Of that relaxation, 0.33 eV is the correction for the cell's size, mostly for the ions' polarisation beyond it. The motion and its forces are only those within the cell. By the forces that set off that motion, the phonons' mean energy is 56 meV, and so the Huang–Rhys factor is 17. That makes the band 0.55 eV wide at half its height in the cold, and 0.62 eV at 300 K. The two states' parabolas cross 0.64 eV up, which is the classical barrier to capture without light. Any error in HSE06's gap passes into these energies. This capture is at the level (−1/−2), 2.57 eV above the valence-band top and 2.42 eV below the conduction-band bottom. That isn't among the levels above, since the state at a charge of −2 misses being stable by 0.21 eV where it comes nearest. In that state, one O atom nearby moves 1.0 Å, and then has 1 O at 1.46 Å, while 3 other O atoms move 0.6 to 0.8 Å, and 4 atoms have between them formed 2 O–O bonds of 1.46 to 1.50 Å.", "At a charge of +4 and −4 at least one starting structure didn't settle, or rearranged the whole cell, and is left out. At a charge of −4 or above, the vacancy's holes can bond the anions around it in many ways. So further starting structures brought those anions together, or moved one towards the empty site. The most promising new structures, if any, were also relaxed in r²SCAN, and count where it finds them clearly lower. A still lower one isn't ruled out. At a charge of −6 the correction for the cell's size is 4.3 eV. It takes the charge as a point, and hasn't been tested here at so high a charge, so what rests on that state is less sure than usual.", "The remaining notes are on the crystal's structure and ground state.", "The crystal lies 16 meV per atom above another structure of this formula, one from the Materials Project in space group P2/c."], "on_the_method": {"known_error": "This sort of defect wasn't checked systematically, but donors' levels deeper than 0.1 eV were 0.4 eV from measured ones on average, and anion vacancies' 0.6 eV; formation energies were 0.5 eV off for Schottky and Frenkel pairs, nearly all in halides, and a like calculation of neutral oxygen vacancies was 0.8 eV off."}}, "run_times": {"this_property": ["Our DFT code, r²SCAN single point (36 atoms, 24 k-points): 27 s on 4 vCPUs (AMD EPYC).", "Our DFT code, HSE06 single point with band energies (36 atoms, 12 k-points, bands at 3 k-points): 3.7 min on 16 vCPUs (AMD EPYC).", "Our DFT code, r²SCAN single point with band energies (36 atoms, 54 k-points, bands at 4 k-points): 15 s on 16 vCPUs (AMD EPYC).", "Our DFT code, r²SCAN DFPT Γ-point phonons, permittivity and Born charges with their ground state (36 atoms, 24 k-points, further k-points of its own for the field's response): 2.8 min on 16 vCPUs (AMD EPYC).", "pydefect, finite-size charge corrections, 118 runs: 2 to 3 s each on 4 vCPUs, summing to 4.2 min.", "Its runs, timed or not, include those on the perfect crystal, and any on an element, but not those behind its hull of competing phases."]}}